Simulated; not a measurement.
{"formula": "MnSn4Se5", "space_group": "I4", "property": "band gap and magnetic moments under pressure", "method": {"name": "r²SCAN+rVV10, from cells of slightly less and more volume with the shape and atoms relaxed, at 0 K", "program": "dft", "known_error": "In our tests of r²SCAN on nine mostly stiff crystals without moments, the gap's dE/d ln V was on average 1.0 eV from the measured one and its dE/dP 7 meV per GPa, though a soft crystal's error per GPa can be many times that, and those tests say nothing of a magnet's slopes."}, "notes": ["The slopes leave out spin–orbit coupling, which can change them.", "The remaining notes are on the crystal's structure and ground state.", "A non-collinear magnetic order, of which none was calculated, may be lower.", "Without a U, the gap in r²SCAN+rVV10 of a compound with moments on an open d shell can be several times too narrow.", "r²SCAN+rVV10 can choose the wrong magnetic order, or give one to a crystal that really has none."], "caution": "Some of these results are doubtful; see the notes after them.", "structure": {"cell": {"a": 9.305, "c": 5.984}, "sites": [["Mn", "2a", 0, 0, 0], ["Sn", "8c", 0.1046, 0.2964, 0.5207], ["Se", "2a", 0, 0, 0.5521], ["Se", "8c", 0.098, 0.2738, 0.0426]], "relaxed_in": "r²SCAN+rVV10", "starting_structure": "a calculated one from the Alexandria database"}, "values": {"gap_slope_with_pressure_meV_per_GPa": -130, "gap_slope_with_log_volume_eV": 4.85, "least_direct_gap_slope_with_log_volume_eV": null, "log_moment_slope_with_log_volume": 0.08, "hydrostatic_bulk_modulus_GPa": 37.4}, "ground_state": {"method": "r²SCAN+rVV10", "program": "dft", "energy_above_hull_meV_per_atom": 63, "band_gap_eV": 0.48, "band_gap_with_spin_orbit_eV": 0.43, "magnetic_order": "antiferromagnetic"}, "notes_on_the_results": {"notes": ["With 2% less and more volume (steps of 0.02 in ln V), and the shape and atoms relaxed, in the same magnetic order, the pressure changes by +0.83 and −0.67 GPa, which is a bulk modulus of 37.4 GPa. Each 1% of volume changes a by 0.27% and c by 0.47%.", "The r²SCAN+rVV10 gap changes by −93 meV when squeezed and by +101 meV when stretched, so dE/d ln V is 4.85 eV and dE/dP is −129.6 meV per GPa.", "The least direct gap changes by −81 meV when squeezed and by +92 meV when stretched. Those make no single slope. The squeezed side alone gives a dE/d ln V of 4.04 eV and the stretched side 4.58, and neither counts as a result.", "The integral of the spin density's size, which is 0.49 μB per atom, changes by −0.16% when squeezed and by +0.15% when stretched, so d ln m/d ln V is 0.08."]}, "run_times": {"this_property": ["r²SCAN+rVV10 relaxation in a fixed cell, 11 runs (20 atoms, 84 k-points, spin-polarised): from 1.8 min (3 steps) to 3.3 min (5 steps) on 16 vCPUs (AMD EPYC), summing to 28 min.", "r²SCAN+rVV10 single point with band energies, 3 runs (20 atoms, 84 k-points, spin-polarised): from 88 s (bands at 55 k-points) to 2.3 min (bands at 82 k-points) on 16 vCPUs (AMD EPYC), summing to 5.7 min.", "Together these used 9.0 vCPU-hours."]}}